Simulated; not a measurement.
{"formula": "Pb2VO2(SeO3)2Cl", "space_group": "P2_1", "property": "the gap in a hybrid made for molecules, with unscreened exchange at long range", "method": {"name": "a long-range corrected hybrid, starting from the crystal as relaxed in r²SCAN", "program": "dft", "settings": {"hybrid": "LC-wPBE"}, "run_in": "LC-ωPBE", "as_run": ["The DFT code calculated the crystal as relaxed in r²SCAN, with no atom moved, in LC-ωPBE, which has no exact exchange at short range and 100% at long range, on PBE."], "in_general": "CAM-B3LYP (Yanai et al., 2004) and LC-ωPBE (Vydrov and Scuseria, 2006) lack a crystal's screening. Spin–orbit coupling and zero-point motion are left out. Allowing for those, in our tests CAM-B3LYP's gaps were 1 to 3 eV too wide in semiconductors and main-group oxides, and LC-ωPBE's 4 to 5, reaching 5 and 7 with partly filled d shells. CAM-B3LYP was within about 1 eV in alkali halides and alkaline-earth fluorides. The DFT code gives the levels and the moments. Our own scripts find the band edges, taking levels between the k-mesh's points from a like hybrid of shorter range.", "caveats": ["Spin–orbit coupling, which is left out, may narrow this gap. In our tests on 186 insulators with lead, pooled over methods from PBE and r²SCAN to hybrids and G₀W₀, it took 0.3 eV off the gap in the median, and up to 1.4."]}, "notes": ["The DFT code calculated the crystal as relaxed in r²SCAN, with no atom moved, in LC-ωPBE, which has no exact exchange at short range and 100% at long range, on PBE."], "values": {"band_gap_by_LC-ωPBE_in_eV": 7.53}, "structure": {"cell": {"a": 8.404, "b": 5.297, "c": 10.774, "beta": 112.11}, "sites": [["Pb", "2a", 0.1771, 0, 0.1862], ["Pb", "2a", 0.2982, 0.4585, 0.5028], ["V", "2a", 0.3517, 0.4724, 0.94], ["Se", "2a", 0.1265, 0.963, 0.8052], ["Se", "2a", 0.4897, 0.4534, 0.2737], ["Cl", "2a", 0.1212, 0.9408, 0.4424], ["O", "2a", 0.0864, 0.4136, 0.2555], ["O", "2a", 0.1352, 0.2333, 0.8939], ["O", "2a", 0.1843, 0.7366, 0.934], ["O", "2a", 0.3268, 0.3848, 0.127], ["O", "2a", 0.3341, 0.5108, 0.7862], ["O", "2a", 0.4188, 0.709, 0.334], ["O", "2a", 0.4409, 0.2278, 0.3698], ["O", "2a", 0.4734, 0.1547, 0.969]], "relaxed_in": "r²SCAN", "starting_structure": "a measured one from the Crystallography Open Database"}, "notes_on_the_results": {"notes": ["Band gap (LC-ωPBE): 7.53 eV, indirect, from a point near k = (0, 0.36, 0.5) to Γ. The least direct gap is 7.75 eV, at the zone-boundary point k = (0, 0, 0.5). Spin–orbit coupling, which is left out, may narrow this gap. In our tests on 186 insulators with lead, pooled over methods from PBE and r²SCAN to hybrids and G₀W₀, it took 0.3 eV off the gap in the median, and up to 1.4. r²SCAN's own gap is 1.60 eV, and its least direct gap is 1.69 eV. Here k is in the reciprocal axes of the conventional cell."]}, "run_times": {"this_calculation": ["LC-ωPBE single point (28 atoms, 30 k-points): 8.0 min on 16 vCPUs (AMD EPYC).", "The DFT code, double-range-separated hybrid single point with band energies (28 atoms, 30 k-points, bands at 7 k-points): 9.1 min on 16 vCPUs (AMD EPYC).", "Together these used 4.5 vCPU-hours."]}}